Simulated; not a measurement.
{"formula": "Mg3Ag5In", "space_group": "P6_3/mcm", "property": "relaxed structure and formation energy", "method": {"name": "r²SCAN", "program": "dft", "known_error": "On alloys and other crystals with few anions or none in our tests, it missed measured formation enthalpies by 0.05 eV per atom and volumes by 1.5% on average. Its competing phases and elements may have used any of our builds. Put on one zero, their energies agreed within 0.13 meV per atom in nine of ten, but about one magnetic run in fifty ended in another state."}, "notes": ["A learned potential took the relaxation's first steps, and DFT finished it. No distortion of lower symmetry was looked for, except any that an order of spins or orbitals brings, so the crystal may be unstable against one.", "The hull is built from a list of measured and predicted phases of these elements, in the same method. Most of those were relaxed by a learned potential and then loosely by DFT, which in a few left the potential's cell as it was.", "In our tests the cohesive energies of 22 transition metals missed by 0.4 eV per atom on average, and a compound carries its elements' errors in proportion.", "The states at the Fermi level are averaged over about 0.1 eV.", "A label such as Ag1 counts that element's sites, in the structure's order.", "The formation energy is relative to hcp Mg, fcc Ag and tetragonal In.", "Our list of phases has no other structure of this formula, so none was compared."], "values": {"formation_energy_eV_per_atom": -0.124, "energy_above_hull_meV_per_atom": 48, "cohesive_energy_eV_per_atom": 2.56, "band_gap_eV": 0.0, "states_at_fermi_level_per_eV_per_atom": 0.24, "unenhanced_sommerfeld_coefficient_mJ_per_K2_per_mol_of_atoms": 0.56, "density_g_per_cm3": 7.31, "volume_Å3_per_atom": 18.36, "magnetic_order": "none", "dimensions_of_bonding": 3, "is_polar": false, "nearest_neighbours_Å": {"Mg–Ag": 2.65, "Ag–Ag": 2.88, "In–In": 2.88}, "neighbours": {"Mg": "9 Ag at 2.65 to 2.99 Å and 2 In at 3.24 Å", "Ag1": "8 Ag (2 at 2.88 and 6 at 3.13 Å) and 6 Mg at 2.99 Å", "Ag2": "5 Mg (1 at 2.65, 2 at 2.76 and 2 at 2.90 Å), 2 In at 2.96 Å and 4 Ag at 3.13 Å", "In": "2 In at 2.88 Å, 6 Ag at 2.96 Å and 6 Mg at 3.24 Å"}, "shortest_distances_of_other_pairs_Å": {"Mg–Mg": 3.7}, "lowest_mixture_of_other_formulas": [{"formula": "Mg5Ag6In", "space_group": "Immm", "share_of_atoms": 0.488, "formation_energy_eV_per_atom": -0.198, "structure_is_from": "Alexandria"}, {"formula": "Mg3Ag7In2", "space_group": "I4/mmm", "share_of_atoms": 0.423, "formation_energy_eV_per_atom": -0.15, "structure_is_from": "Alexandria"}, {"formula": "Mg3Ag8", "space_group": "C2/m", "share_of_atoms": 0.089, "formation_energy_eV_per_atom": -0.133, "structure_is_from": "Alexandria"}], "energy_above_that_mixture_meV_per_atom": 48}, "structure": {"cell": {"a": 8.142, "c": 5.756}, "sites": [["Mg", "6g", 0.357, 0, 0.25], ["Ag", "4d", "1/3", "2/3", 0], ["Ag", "6g", 0.682, 0, 0.25], ["In", "2b", 0, 0, 0]], "relaxed_in": "r²SCAN", "before_relaxation": {"source": "a calculated one from the Alexandria database", "space_group": "P6_3/mcm", "cell": {"a": 8.173, "c": 5.906}, "sites": [["Mg", "6g", 0.3535, 0, 0.25], ["Ag", "4d", "1/3", "2/3", 0], ["Ag", "6g", 0.6797, 0, 0.25], ["In", "2b", 0, 0, 0]]}}, "notes_on_the_results": {"notes": ["No lower state came from starting with parallel spins.", "Its electrons could fill whole bands, but these overlap the next by at least 1.53 eV."]}, "run_times": {"relaxation_and_ground_state": ["The learned potential PET-MAD, first guess at the structure, which DFT may not use (18 atoms): 13 s on 4 vCPUs (AMD EPYC).", "r²SCAN single point, 5 runs (18 atoms): from 10 s (150 k-points, light settings) to 42 s (36 k-points, spin-polarised) on 4 vCPUs, summing to 98 s.", "r²SCAN relaxation, 2 runs (18 atoms): 18 s (175 k-points, 7 steps) and 31 s (324 k-points, 4 steps) on 16 vCPUs (Intel Xeon).", "r²SCAN single point with band energies (18 atoms, 175 k-points, bands at 78 k-points): 15 s on 16 vCPUs (Intel Xeon).", "Together these used 24 vCPU-minutes."]}}